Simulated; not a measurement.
{"formula": "Nb6NiRu", "space_group": "Pm-3", "property": "optical response and colour of a metal", "method": {"name": "r²SCAN", "program": "dft", "known_error": "In our tests on 21 metals, its reflectance near 633 nm missed the measured one by 4 percentage points in the median, but by 19 to 28 in copper, TiN and AuAl₂, and in an earlier test by 38 in VN."}, "notes": ["The spectrum is that of independent particles, without local fields or spin–orbit coupling. The free electrons' damping isn't calculated, but taken as 0.1 eV. The transitions between bands are smeared by 0.1 eV, and their lifetimes, which would smooth peaks and dips, are left out.", "A reflectance is a flat surface's at normal incidence, and the colour is that of its mirror reflection in daylight. They and ε are means over polarisations. The film is free-standing and has that mean ε, and the sunlight is AM1.5G. The sphere is far smaller than the wavelength, and a value for a range is a mean over photon energy.", "These are the figures of the magnetic order that is given, and can change much with that order. The plasma energy and colour can be far off if the moments are false.", "The lowest plasmon is taken as the first energy at which ε₁ rises through zero with an ε₂ under 2, or under 5 if that zero is sharp. The strongest peak of energy loss can lie far higher. Over 8 eV ε₁ often grazes zero, so the plasmon can be many eV wide, and another zero could have counted. Its energy hasn't been tested against measurement."], "caution": "The crystal's structure or ground state is in some doubt; see the notes after the results.", "structure": {"cell": {"a": 5.109}, "sites": [["Nb", "6f", 0.2506, 0, 0.5], ["Ni", "1a", 0, 0, 0], ["Ru", "1b", 0.5, 0.5, 0.5]], "relaxed_in": "r²SCAN", "starting_structure": "a calculated one, made by putting other elements into a structure from the Materials Project or the Crystallography Open Database and relaxing it with the learned potential PET-OMat"}, "values": {"unscreened_plasma_energy_of_free_electrons_eV": 3.42, "lowest_plasmon_eV": 21.66, "interband_onset_eV": null, "reflectance_percent": {"450 nm": 65, "550 nm": 66, "633 nm": 68, "650 nm": 68}, "permittivity_at_633_nm": {"ε1": -9.5, "ε2": 39}, "interband_ε2": {"0.5 eV": 106, "0.75 eV": 74, "1 eV": 76, "1.25 eV": 65, "1.5 eV": 51, "2 eV": 38, "3 eV": 20, "5 eV": 12}, "plasmonic_quality_−ε1/ε2_at_633_nm": 0.24, "colour_CIELAB": {"L*": 85, "a*": 0, "b*": 1, "C*": 1}, "sunlight_absorbed_by_an_opaque_piece_percent": 31, "daylight_through_a_10_nm_film_percent": 11, "absorption_of_a_small_sphere_in_water_um2_per_um3": {"400 to 700 nm": 9.0, "700 to 1350 nm": 2.5}, "mean_interband_ε2_from_800_to_2500_nm": 71}, "ground_state": {"method": "r²SCAN", "program": "dft", "energy_above_hull_meV_per_atom": 42, "magnetic_order": "ferromagnetic", "kind_of_order_is_decided_in_this_method": false}, "notes_on_the_results": {"notes": ["The mean ε₁ first rises through zero at 0.65 eV, but with an ε₂ of 86 that is too damped to count as a plasmon. The lowest zero that is sharp, or has little loss, is the plasmon at 21.66 eV.", "Up to 8 eV, the mean ε₂ of the transitions between bands has a local peak of 14 at 4.6 eV. It is already over 1 at 0.3 eV, the lowest energy that is looked at, so no onset is given. A clear window, in which it stays under 1 just above the plasmon, is looked for only where the plasmon lies under 5 eV.", "The absorption of a small sphere of it in water has no strong, clear peak between 0.5 and 5 eV, but rises to 44 μm² per μm³ by 5 eV. The sphere's plasmon needs ε₁ near −3.5 and a small ε₂.", "The remaining notes are on the crystal's structure and ground state.", "The magnetic order is undecided, since the lowest states are too close to rank with confidence. DFT often gives a metal weak moments that the real one lacks, so this one's may not be real."]}, "run_times": {"this_property": ["r²SCAN single point with independent-particle optics (8 atoms, 686 k-points, 138 bands, k·p interpolation between the k-points, spin-polarised): 2.3 min on 4 vCPUs (AMD EPYC)."]}}